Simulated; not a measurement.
{"formula": "HfZrO4", "space_group": "Cmmm", "property": "a dopant's or impurity's charge states, levels and formation energy", "of": {"defect": "Sr on Zr's site"}, "series": ["Guests on Zr's site in HfZrO4 (Cmmm)", "Sr on Zr's site in different crystals"], "results": {"r²SCAN": {"method": {"name": "r²SCAN supercell at one k-point, searched from several starting structures in PBEsol, corrected for its size, and set against HSE06's band edges, with the energies of the states that are stable or nearly so from a larger supercell of 144 atoms", "program": "VASP 6.6.1 for the supercells and the alignment of the band edges, and our DFT code for the host's permittivities, gap in HSE06 and competing phases, with our own scripts for the search, the relaxations and the size correction", "known_error": "As it's run here, against 16 measured levels of s and p elements on a site (12 in Si or Ge), this method was 0.09 eV off on average, or 7% of the gap (34% at worst), where guessing mid-gap is 31% off. That passed our mark. It gave no value for 2 more. The tests of the method as it's run here weren't blind: the calculation, and our rules for which values count, were refined after results on those cases had been seen, though nothing was fitted to them. Localised holes have come out as much as 0.8 eV too deep, which for Zn in Ga₂O₃ was 108% of the measured depth. Formation energies were checked only for 8 interstitial 3d metals in Si, and were 0.43 eV (16%) from measured ones on average, and mostly too low.", "formation_energies": "They are VASP's, all raised by 0.13 eV, which is our DFT code's difference from it on single points at a charge of −2, each with its own elements. That is because VASP's PAW files here are lighter."}, "values": {"host_band_gap_in_HSE06_eV": 5.3, "stable_charges": [0, -1, -2], "further_charges_may_be_stable": true, "transition_levels": [{"charges": "0/-1", "above_valence_band_eV": null, "below_conduction_band_eV": null}, {"charges": "-1/-2", "rests_on": "the carrier's orbital in the distorted cell without it, which avoids self-interaction", "above_valence_band_eV": 0.82, "below_conduction_band_eV": 4.48, "kind": "hole localised at the defect"}], "formation_energy_with_fermi_level_at_valence_band_top_eV": {"0": 5.42, "-1": 5.52, "-2": 6.33}, "formation_energy_with_fermi_level_in_mid_gap_eV": 1.04, "growth_for_these_energies": {"favours_the_defect": "most", "chemical_potentials_from_elements_at_0_K_eV": {"Sr": -5.72, "Zr": -9.04}, "in_equilibrium_with": ["the phases into which the crystal would decompose, in its place", "O₂ gas at 1000 K and 1 bar", "solid SrHfO₃ from the Materials Project", "solid ZrO₂ from the Materials Project", "solid HfO₂ from the Materials Project"]}, "unpaired_electrons": {"0": 0, "-1": 1, "-2": 0}, "capture_of_a_carrier": {"charge_before": -1, "captures": "electron", "zero_phonon_line_eV": 4.48, "relaxation_energy_eV": 1.23, "mean_phonon_energy_meV": 51, "huang_rhys_factor": 24.3, "classical_barrier_to_nonradiative_capture_eV": 2.16, "emission_peak_if_radiative_eV": 3.25, "emission_width_at_300_K_eV": 0.68}}, "bader_charges": {"method": "Bader's partition of r²SCAN's density in our DFT code, on VASP's structures and spins, in units of e. They are usually much smaller than formal charges.", "by_the_cell's_charge": {"0": {"guest": 1.58, "atom_that_it_replaces": 2.72, "nearest_neighbours": [{"element": "O", "count": 6, "mean_charge": -1.14, "in_the_perfect_crystal": -1.36}]}, "−2": {"guest": 1.59, "atom_that_it_replaces": 2.72, "nearest_neighbours": [{"element": "O", "count": 6, "mean_charge": -1.35, "in_the_perfect_crystal": -1.36}]}}}, "second_code": {"method": "Our DFT code repeated the stable states in r²SCAN as single points on VASP's structures and spins, with its own PAW files and its own energies of the elements. It then searched each for a lower electronic state, with the spin free and the atoms held. The structures, the band edges, any change in a larger supercell and any hydrogen-like estimate are taken from the first calculation, so those aren't checked. For a localised carrier only the closed shell at its structure was repeated, since its energy is taken from that.", "levels_above_valence_band": {"(−1/−2)": {"VASP_eV": 0.82, "dft_eV": 0.83, "difference_as_percent_of_the_gap": 0.3}}, "formation_energy_from_the_elements_in_mid_gap": {"VASP_eV": 4.23, "dft_eV": 4.36, "difference_as_percent": 3.1}, "search_by_charge": {"0": "It found no state more than 0.05 eV lower.", "−2": "It found no state more than 0.05 eV lower."}}}, "HSE06": {"method": {"name": "HSE06 supercell at one k-point, with the atoms relaxed from where r²SCAN left them after a search in PBEsol, and corrected for its size, with r²SCAN's changes of energy in a larger supercell of 144 atoms", "program": "Our DFT code, after the semilocal runs in VASP 6.6.1, with our own scripts for the search, the relaxations and the size correction", "known_error": "As it's run here, against 18 measured levels of s and p elements on a site (13 in Si or Ge), this method was 0.08 eV off on average, or 9% of the gap (36% at worst), and mostly too high, where guessing mid-gap is 32% off. That passed our mark. The tests of the method as it's run here weren't blind: the calculation, and our rules for which values count, were refined after results on those cases had been seen, though nothing was fitted to them. It usually binds a localised hole less deeply than the study in r²SCAN does."}, "values": {"host_band_gap_eV": 5.36, "stable_charges": [1, -2], "further_charges_may_be_stable": true, "transition_levels": [{"charges": "+1/-2", "above_valence_band_eV": 0.69, "below_conduction_band_eV": 4.67}]}}, "DD-RSH-CAM": {"method": {"name": "DD-RSH-CAM supercell at one k-point, with the atoms relaxed from where r²SCAN left them after a search in PBEsol, and corrected for its size, with r²SCAN's changes of energy in a larger supercell of 144 atoms", "program": "Our DFT code, after the semilocal runs in VASP 6.6.1, with our own scripts for the search, the relaxations and the size correction", "known_error": "As it's run here, against 16 measured levels of s and p elements on a site (13 in Si or Ge), this method was 0.10 eV off on average, or 10% of the gap (42% at worst), and mostly too high, where guessing mid-gap is 31% off. That passed our mark. It gave no value for 2 more. The tests of the method as it's run here weren't blind: the calculation, and our rules for which values count, were refined after results on those cases had been seen, though nothing was fitted to them. Localised holes have come out over 1 eV too deep, which for Li in MgO is over 150% of the measured depth."}, "values": {"host_band_gap_eV": 6.52, "stable_charges": [2, 1, -1, -2], "transition_levels": [{"charges": "+2/+1", "above_valence_band_eV": 0.49, "below_conduction_band_eV": 6.04}, {"charges": "+1/-1", "above_valence_band_eV": 1.37, "below_conduction_band_eV": 5.15}, {"charges": "-1/-2", "above_valence_band_eV": 1.63, "below_conduction_band_eV": 4.89}], "further_charges_may_be_stable": true}}}, "agreement": "The functionals r²SCAN, HSE06 and DD-RSH-CAM agree that this defect can turn negative (an acceptor level), but not on whether it can also turn positive (a donor level): in r²SCAN it is stable at a charge of 0, −1 and −2; in HSE06 at +1 and −2; in DD-RSH-CAM at +2, +1, −1 and −2. A level counts here however deep it is, and needn't dope the crystal. In r²SCAN a state at a disputed charge isn't counted, so that difference may not be real. Further charges may be stable in each. The one level that can be compared is (−1/−2): r²SCAN and DD-RSH-CAM put it 15% and 25% of the way up their gaps, and differ by 10% of the gap. Levels that aren't settled in r²SCAN are left out of this comparison, and may differ more. These results aren't independent: the hybrids start from r²SCAN's structures and spins, or from each other's, and try no other charge, and r²SCAN takes HSE06's band edges.", "formation_energy_from_the_elements_in_mid_gap": {"about": "The guest comes from its element at 0 K, and any atom that it replaces returns to its own, so no compound limits their chemical potentials. The Fermi level is in the middle of HSE06's gap, and each method has its own lowest charge there. The elements have r²SCAN's structures and magnetic orders in each method, but for weak moments and moves worth under 0.05 eV, and any change that r²SCAN found in a larger supercell is added in each. Unless it's noted otherwise, the r²SCAN and rev-vdW-DF2 values are VASP's, shifted by our DFT code's difference from it on single points in r²SCAN. The HSE06 value comes from the same code and supercells as its levels, with no dispersion forces. The rev-vdW-DF2 value comes from single points in VASP on r²SCAN's structures and spins, at each charge within 0.5 eV of the lowest in r²SCAN. HSE06's and rev-vdW-DF2's formation energies haven't been checked against measurements. HSE06's value rests on elemental Zr, and a hybrid is poorly suited to a metal with partly filled d bands.", "r²SCAN": {"program": "VASP, shifted towards our DFT code", "charge": -2, "energy_eV": 4.36}, "HSE06": {"program": "our DFT code", "charge": -2, "energy_eV": 4.47, "by_charge_with_fermi_level_at_valence_band_top_eV": {"+1": 7.75, "−2": 9.83}}, "rev-vdW-DF2": {"program": "VASP, shifted towards our DFT code", "charge": -2, "energy_eV": 3.99}, "agreement": {"on_the_sign": "they agree", "spread_eV": 0.48, "spread_as_percent_of_the_mean_size": 11}}, "explaining_quantities": {"about": "These are for the first supercell, and the charges that came out stable, except those whose energy is only an estimate. Each functional relaxes from the last one's structure, and stops once it's predicted to gain under 8 meV more (16 in r²SCAN, after its first step), so distances may be a few hundredths of an Å off its own minimum, or still the last one's. One k-point can split bonds that should be equal, by as much as 6% for a soft centre in a narrow gap, and so a splitting of that size doesn't show a real distortion. A guest's move off its site may be false too. Orbitals are Kohn–Sham ones at the supercell's one k-point, which misses the band edges, and count from that functional's own valence-band top with no correction for the cell's charge, so they aren't transition levels. The nearest atoms needn't all be bonded.", "host_band_edges_on_r²SCAN's_structure_with_the_mean_potentials_aligned": {"r²SCAN": {"valence_band_top_eV": 0.0, "conduction_band_bottom_eV": 4.17}, "HSE06": {"valence_band_top_eV": -0.7, "conduction_band_bottom_eV": 4.59}}, "host_static_permittivity_in_r²SCAN_principal_values": [27.3, 30.3, 32.2], "r²SCAN": {"moments_and_shares": "within VASP's atomic spheres", "nearest_atoms_of_the_replaced_atom_Å": {"O": [2.11, 2.11, 2.11, 2.11, 2.11, 2.11]}, "by_charge": {"0": {"no_atom_moved_in_this_functional": true, "nearest_atoms_Å": {"O": [2.25, 2.27, 2.31, 2.36, 2.46, 2.49]}, "guest_off_its_site_Å": 0.47, "largest_move_of_a_host_atom_Å": 1.17, "the_cell's_moment_μB": 0, "highest_filled_orbital": {"eV": -0.03, "percent_on_the_guest": 1}, "lowest_empty_orbital": {"eV": 3.56, "percent_on_the_guest": 0}}, "-1": {"nearest_atoms_Å": {"O": [2.3, 2.31, 2.34, 2.35, 2.39, 2.45]}, "guest_off_its_site_Å": 0.09, "largest_move_of_a_host_atom_Å": 0.32, "percent_of_the_trapped_carrier_on_the_guest": 1}, "-2": {"no_atom_moved_in_this_functional": true, "nearest_atoms_Å": {"O": [2.3, 2.31, 2.37, 2.37, 2.37, 2.37]}, "guest_off_its_site_Å": 0.01, "largest_move_of_a_host_atom_Å": 0.28, "the_cell's_moment_μB": 0, "highest_filled_orbital": {"eV": -0.12, "percent_on_the_guest": 0}, "lowest_empty_orbital": {"eV": 4.33, "percent_on_the_guest": 0}}}}, "HSE06": {"moments_and_shares": "Hirshfeld's and Voronoi's, in our DFT code", "nearest_atoms_of_the_replaced_atom_Å": {"O": [2.1, 2.1, 2.1, 2.1, 2.11, 2.11]}, "by_charge": {"+1": {"nearest_atoms_Å": {"O": [2.24, 2.24, 2.28, 2.43, 2.48, 2.53]}, "guest_off_its_site_Å": 0.45, "largest_move_of_a_host_atom_Å": 1.42, "the_cell's_moment_μB": 1, "moment_on_the_guest_μB": 0.02, "highest_filled_orbital": {"eV": -0.14, "percent_on_the_guest": 0}, "lowest_empty_orbital": {"eV": 2.16, "percent_on_the_guest": 3}}, "-2": {"nearest_atoms_Å": {"O": [2.3, 2.31, 2.37, 2.37, 2.37, 2.37]}, "guest_off_its_site_Å": 0.0, "largest_move_of_a_host_atom_Å": 0.28, "the_cell's_moment_μB": 0, "highest_filled_orbital": {"eV": -0.15, "percent_on_the_guest": 0}, "lowest_empty_orbital": {"eV": 5.49, "percent_on_the_guest": 0}}}}, "DD-RSH-CAM": {"moments_and_shares": "Hirshfeld's and Voronoi's, in our DFT code", "nearest_atoms_of_the_replaced_atom_Å": {"O": [2.09, 2.09, 2.09, 2.09, 2.11, 2.11]}, "by_charge": {"+2": {"nearest_atoms_Å": {"O": [2.26, 2.33, 2.37, 2.45, 2.46, 2.5]}, "guest_off_its_site_Å": 0.45, "largest_move_of_a_host_atom_Å": 1.73, "the_cell's_moment_μB": 0, "highest_filled_orbital": {"eV": -0.15, "percent_on_the_guest": 0}, "lowest_empty_orbital": {"eV": 6.28, "percent_on_the_guest": 5}}, "+1": {"nearest_atoms_Å": {"O": [2.22, 2.25, 2.28, 2.44, 2.48, 2.55]}, "guest_off_its_site_Å": 0.46, "largest_move_of_a_host_atom_Å": 1.45, "the_cell's_moment_μB": 1, "moment_on_the_guest_μB": 0.02, "highest_filled_orbital": {"eV": -0.14, "percent_on_the_guest": 0}, "lowest_empty_orbital": {"eV": 3.79, "percent_on_the_guest": 4}}, "-1": {"nearest_atoms_Å": {"O": [2.31, 2.31, 2.33, 2.34, 2.4, 2.46]}, "guest_off_its_site_Å": 0.11, "largest_move_of_a_host_atom_Å": 0.32, "the_cell's_moment_μB": 1, "moment_on_the_guest_μB": 0.01, "highest_filled_orbital": {"eV": -0.16, "percent_on_the_guest": 0}, "lowest_empty_orbital": {"eV": 3.5, "percent_on_the_guest": 1}}, "-2": {"nearest_atoms_Å": {"O": [2.32, 2.32, 2.38, 2.38, 2.38, 2.38]}, "guest_off_its_site_Å": 0.0, "largest_move_of_a_host_atom_Å": 0.29, "the_cell's_moment_μB": 0, "highest_filled_orbital": {"eV": -0.14, "percent_on_the_guest": 0}, "lowest_empty_orbital": {"eV": 6.65, "percent_on_the_guest": 0}}}}}, "structure": {"host": {"relaxed_in": "r²SCAN", "relaxed_by": "our DFT code", "cell": {"a": 6.855, "b": 6.871, "c": 3.238}, "sites": [["Hf", "2a", 0, 0, 0], ["Zr", "2c", 0.5, 0, 0.5], ["O", "4g", 0.3043, 0, 0], ["O", "4j", 0, 0.1935, 0.5]], "starting_structure": "a calculated one from the Materials Project"}, "defect_in_r²SCAN": {"supercell_vectors_Å": [[6.855, -6.871, 0.0], [-6.855, -6.871, 0.0], [0.0, 0.0, -9.715]], "the_16_nearest_atoms_from_the_guest_by_charge_Å": {"0": [["O", -0.53, 2.19, -0.09], ["O", 1.13, -0.26, 1.95], ["O", 1.13, -0.2, -2.01], ["O", -1.13, -1.86, -0.9], ["O", -1.78, -0.22, 1.68], ["O", -1.71, -0.72, -1.66], ["O", 2.88, 1.11, -0.04], ["Zr", -0.45, -0.17, 3.18], ["O", 2.99, -1.49, -0.07], ["Zr", -0.32, -0.16, -3.35], ["Hf", 3.09, -0.21, 1.6], ["Hf", 3.09, -0.19, -1.71], ["Hf", -0.46, 3.32, 1.54], ["O", -0.46, 1.96, 3.14], ["Hf", -0.46, 3.38, -1.67], ["O", -0.5, 1.95, -3.23]], "-1": [["O", -0.11, -2.3, 0.02], ["O", -0.12, 2.3, 0.02], ["O", 1.4, 0.0, -1.87], ["O", 1.39, 0.0, 1.89], ["O", -1.53, 0.0, 1.84], ["O", -1.56, 0.0, -1.88], ["Zr", -0.1, 0.0, 3.23], ["Zr", 0.05, 0.0, -3.33], ["O", 3.33, 1.32, 0.03], ["O", 3.33, -1.32, 0.03], ["O", -3.48, 1.32, 0.0], ["O", -3.48, -1.32, 0.0], ["Hf", 3.36, 0.0, -1.61], ["Hf", 3.36, 0.0, 1.67], ["O", -0.13, -2.1, -3.17], ["O", -0.13, 2.1, -3.17]], "-2": [["O", -0.01, 2.3, 0.0], ["O", 0.01, -2.31, 0.0], ["O", -1.46, -0.02, -1.86], ["O", 1.46, 0.0, 1.87], ["O", 1.46, -0.01, -1.87], ["O", -1.46, -0.01, 1.87], ["Zr", 0.0, 0.0, -3.25], ["Zr", 0.0, -0.01, 3.25], ["O", -3.4, 1.32, 0.0], ["O", 3.41, 1.31, 0.0], ["O", 3.4, -1.33, 0.0], ["O", -3.41, -1.33, 0.0], ["Hf", 3.43, -0.01, -1.63], ["Hf", -3.43, -0.01, 1.63], ["Hf", -3.43, -0.01, -1.64], ["Hf", 3.43, -0.01, 1.64]]}}}, "notes": {"on all the methods": ["Charges from +2 to −2 were calculated, in a supercell of 72 atoms whose images lie 9.7 Å apart. There, at one mean-value k-point, away from Γ, VASP relaxed 57 defect structures with PBEsol, and then, with r²SCAN, the best at each charge that the defect held. A relaxation stops, often at its first step in the second functional, once it is predicted to gain under 4 meV more in the first or 8 meV in the second (16 after its first step), and that gain is counted. One that runs out of steps may have up to 50 meV left. The size correction (after Kumagai and Oba) uses a static permittivity of 27 to 32 by axis. Of the structures in PBEsol, 28 began from random distortions, at charges of +1, 0 and −2, and 24 of these came to no usable end. Where PBEsol left other forms near the best there, the lowest few were relaxed in r²SCAN too. Last, three in PBEsol began from the best structure of a nearby charge. That stage found no clearly lower state that is counted.", "Only the nearest neighbours are listed, so longer bonds may be left out.", "Every value leaves out spin–orbit coupling, which in r²SCAN hardly changes the host's gap.", "The host was relaxed with its symmetry kept. On a coarser k-mesh that both codes took, VASP's gap with the supercell's PAW files differs from our DFT code's in HSE06 by −0.014 eV (−0.3%), and in DD-RSH-CAM by −0.007 eV (−0.1%).", "DD-RSH-CAM's share of exact exchange comes from the electronic permittivity in r²SCAN, and wasn't made self-consistent. Fitted to the screening in the random-phase approximation on r²SCAN's bands, its inverse range is 1.44 Å⁻¹.", "The search can still miss a lower structure. In 91 settled defects of a random sample, twelve further random starting structures at each charge that they held lowered the least energy at some Fermi level by over 0.1 eV in 11, in r²SCAN's first supercell. The median of those falls was 0.4 eV (17% of the gap), and the largest 1.9 eV. Counting unstable charges too, 27 of 424 states fell by over 0.1 eV. This record's values include no such further random structures.", "To scale any error here, 0.1 eV is 1.9% of this crystal's gap in HSE06. The tests and other runs of ours that the methods' notes cite mostly used earlier builds of the programs."], "on r²SCAN": ["Aligned by the mean electrostatic potential, HSE06's valence-band top lies 0.70 eV below r²SCAN's, and its conduction-band bottom 0.42 eV above r²SCAN's, whose gap is 4.17 eV with the supercell's settings. Unless it is said below, a deep level stays put while those edges move, so its depth changes by that edge's shift.", "With r²SCAN, VASP also relaxed the states that are stable or nearly so in a larger supercell, of 144 atoms whose images lie 13.7 Å apart, and corrected them likewise. That changed their energies by −0.13 eV at 0, −0.11 eV at −1 with the hole trapped and 0.00 eV at −2. The results include those changes, while the structures are the first cell's. Any other charge takes the change of the nearest one that was repeated without a trapped carrier. Counting from the valence-band top, the first cell alone gave (0/−1) unsettled at 0.07 eV; (−1/−2) at 0.71 eV. A still larger cell might move (−1/−2) by up to as much again, either way.", "The level (0/−1) isn't settled, since if the localised hole comes out too deep, it comes out too near the valence band. The crossing (0/−2) doesn't depend on that, and lies 0.46 eV above the valence-band top. At the level (−1/−2) the hole is localised on a single O (one with 1 Hf, 1 Sr and 1 Zr neighbours). Its energy is taken from the orbital that it empties, in the distorted cell with that orbital filled, since r²SCAN would spread it out, and moves with the valence-band top from r²SCAN to HSE06.", "At a charge of −2, it has 6 O at 2.30 to 2.37 Å, where Zr had 6 O at 2.10 Å. At a charge of 0, it has 6 O at 2.25 to 2.49 Å, where Zr had 6 O at 2.10 Å, and lies 0.5 Å off the site, and one O atom has moved 1.2 Å off its site, and two O have formed a bond of 1.49 Å. At a charge of −1 the defect has the localised hole. 73% of its orbital is on one O. The O's bond to Hf, of 1.98 Å, lengthens by 0.14 Å, its bond to Zr, of 2.01 Å, lengthens by 0.15 Å, and its bond to Sr, of 2.37 Å, lengthens by 0.08 Å.", "These energies put the crystal 53 meV per atom above its competing phases of other formulas, so it is taken as level with them, which narrows the chemical potentials' range or fixes them.", "At a charge of −1 the defect can capture an electron from the conduction-band bottom, which frees 4.48 eV. The atoms then move, by 3.3 amu^½ Å in mass-weighted distance, and give 1.23 eV to phonons, so the emission peaks at 3.25 eV. That relaxation includes its change of −0.09 eV from the first supercell to the larger one in r²SCAN, since that cell changed the two charges' energies unequally. Of the first supercell's 1.32 eV, 0.41 eV is the correction for the cell's size, mostly for the ions' polarisation beyond it. The motion and its forces are only those within the cell. By the forces that set off that motion, the phonons' mean energy is 51 meV, and so the Huang–Rhys factor is 24. That makes the band 0.59 eV wide at half its height in the cold, and 0.68 eV at 300 K. The two states' parabolas cross 2.2 eV up, which is the classical barrier to capture without light. Any error in HSE06's gap passes into these energies. Stiff modes rule the phonons' mean energy, so the Huang–Rhys factor is a lower bound. The electron is taken from its band's edge, though by this method it first traps itself in this crystal, by 0.37 eV, which would lower the zero-phonon line by as much. In our tests of an earlier version of this method in GaN, emission peaks were 0.15 to 0.9 eV too low, or 4 to 26% of its gap.", "At a charge of +1, r²SCAN's own state would be stable. It is left out, since this method can't put a further hole's energy on the same footing as the trapped first one's, so the defect may well turn positive.", "These further numbers aren't settled. A state at a charge of +1 isn't counted, since this method can't put a further, loosely held hole on the same footing as the trapped first one. If it is counted, then by r²SCAN's own states, at +2, +1, 0 and −2, without the trapped one, (+1/−2) lies 0.60 eV above the valence-band top.", "By this method a hole also traps itself in the perfect crystal, by 0.34 eV, so no more than the rest of its depth binds it to the defect.", "These numbers aren't settled, and are only for information. Counted from the valence-band top, the runs put the level (0/−1) at 0.10 eV.", "O₂ is taken as no richer than at 1000 K and 1 bar, and all else is at 0 K. With the Fermi level less than 2.13 eV below the conduction-band bottom its energy is below zero, so it would form until it had pushed the Fermi level back. No growth is in equilibrium with so unstable a crystal. ", "HSE06 often makes so wide a gap too narrow, by a few tenths of an eV or, in the widest, by over 2 eV, so levels may lie further from one edge or both than is given, and one just inside the true gap may be missed. The edges' error also passes into the formation energies of charged states, and of those with a shallow or localised carrier.", "The chemical potentials rest on energies at 0 K in r²SCAN, by our DFT code, of the elements, the host and any competing phases, each relaxed within its symmetry and searched for lower magnetic states in small cells. Those phases were picked from lists of known and predicted crystals by earlier calculations and learned potentials' estimates, so one may have been missed. Unmeasured cells that seem to be only the host with a little of the guest weren't counted.", "Between the charges 0 and −2 this Sr's Bader charge changes by only 0.01 e, so the carriers that make that difference probably lie mostly on the host's atoms.", "This Sr has no valence electron left to give once the defect's charge is −2, so at 0 the further holes are on the host's atoms."], "on HSE06": ["Our DFT code then relaxed the perfect cell and five of the defect's structures in HSE06, on the same lattice. The perfect cell's atoms moved by up to 0.01 Å, which gained 0.09 eV, and the defect's structures were given the same moves beforehand. The valence-band top and the gap of 5.36 eV are HSE06's by our DFT code for the crystal's own cell, whose atoms were relaxed likewise, but on a k-mesh and with its symmetry kept. That widened the gap by 0.06 eV.", "At each structure's end our DFT code searched for a lower electronic state, with the net spin free. The atoms were held in that search, so it can miss a state that is lower only once they have moved. For the states that count it found none more than 0.03 eV lower.", "With r²SCAN, VASP also relaxed the states that are stable or nearly so in a larger supercell, of 144 atoms whose images lie 13.7 Å apart, and corrected them likewise. That changed their energies by −0.13 eV at 0, −0.11 eV at −1 and 0.00 eV at −2. HSE06 wasn't run in that cell, and its energies at those charges are given the same changes. A still larger cell might move a level by up to as much again, either way. Any other charge takes the change of the nearest one that was repeated without a trapped carrier. Where its own hole is spread and not trapped, that state takes the change of the one without it.", "As the Fermi level rises through the gap, the defect's charge goes from +1 to −2. (+1/−2) lies 0.69 eV above the valence-band top and 4.67 eV below the conduction-band bottom. It takes more than one electron at once (negative U), and there the charge 0 lies 0.20 eV higher and −1 lies 0.08 eV higher.", "Counting from the valence-band top, the study from r²SCAN's energies, in HSE06's gap of 5.30 eV on r²SCAN's structure, has (0/−1) unsettled at 0.10 eV; (−1/−2) at 0.82 eV. That study's energy at a charge of −1 isn't plain r²SCAN's, whose self-interaction tends to spread a carrier. The trapped hole's energy is taken from its orbital, as calculated in the same structure without that carrier.", "At a charge of −2, it has 6 O at 2.30 to 2.37 Å, where Zr had 6 O at 2.10 Å. At a charge of +1, with one unpaired electron and 79% of the atoms' spin on two O, it has 6 O at 2.24 to 2.53 Å, where Zr had 6 O at 2.10 Å, and lies 0.4 Å off the site, and one O atom has moved 1.4 Å off its site, and two O have formed a bond of 1.32 Å.", "At a charge of +2 it can rearrange, but the best such structure that was found misses being stable by 0.26 eV where it comes nearest: it has 6 O at 2.26 to 2.49 Å, where Zr had 6 O at 2.10 Å, and lies 0.5 Å off the site, and one O atom has moved 1.7 Å off its site, and two O have formed a bond of 1.35 Å.", "The defect's own relaxation in HSE06 gained 3.20 eV at +2, 0.14 eV at +1, 0.03 eV at 0, 0.01 eV at −1 and 0.01 eV at −2. With self-interaction taken out, the study in r²SCAN traps a hole 0.82 eV from the valence-band top, at a charge of −1. Methods can differ by half an eV or more on such a carrier, even on one structure.", "The following capture's numbers are only for information, and aren't settled, since one of its two states isn't counted as stable. At a charge of +1 the defect can capture an electron from the conduction-band bottom, which frees 4.46 eV. The atoms then move, by 3.7 amu^½ Å in mass-weighted distance, and give 1.61 eV to phonons, so the emission peaks at 2.86 eV. Of that relaxation, 0.36 eV is the correction for the cell's size, mostly for the ions' polarisation beyond it. The motion and its forces are only those within the cell. By the forces that set off that motion, the phonons' mean energy is 88 meV, and so the Huang–Rhys factor is 18. That makes the band 0.88 eV wide at half its height in the cold, and 0.91 eV at 300 K. The two states' parabolas cross 1.3 eV up, which is the classical barrier to capture without light. Any error in HSE06's gap passes into these energies. This capture is at the level (+1/0), 0.89 eV above the valence-band top and 4.46 eV below the conduction-band bottom. That isn't among the levels above, since the state at a charge of 0 misses being stable by 0.20 eV where it comes nearest. In that state, it has 6 O at 2.26 to 2.47 Å, where Zr had 6 O at 2.10 Å, and lies 0.5 Å off the site, and one O atom has moved 1.2 Å off its site, and two O have formed a bond of 1.46 Å.", "HSE06 often makes so wide a gap too narrow, by a few tenths of an eV or, in the widest, by over 2 eV, so levels may lie further from one edge or both than is given, and one just inside the true gap may be missed.", "The search can miss holes that are trapped on separate anions, and the hybrid was given a further start for them only where its notes say so, on one choice of atoms. So a state with several holes may lie lower than any here, by some tenths of an eV or more, which would move or add levels on the valence band's side."], "on DD-RSH-CAM": ["Our DFT code then relaxed the perfect cell and five of the defect's structures in DD-RSH-CAM, on the same lattice. The perfect cell's atoms moved by up to 0.02 Å, which gained 0.13 eV, and the defect's structures were given the same moves beforehand. The valence-band top and the gap of 6.52 eV are DD-RSH-CAM's by our DFT code for the crystal's own cell, whose atoms were relaxed likewise, but on a k-mesh and with its symmetry kept. That widened the gap by 0.09 eV. DD-RSH-CAM's share of exact exchange falls from 100% at short range to 22% at long range, which is the inverse of the crystal's electronic permittivity, and is half way between at 0.3 Å. Where a band edge is made of d levels whose shell isn't full, DD-RSH-CAM's gap can be far too wide: by 1 to 3 eV in the monoxides from MnO to NiO (Liu et al., 2020, J. Phys.: Condens. Matter 32, 015502). In our tests it is 0.7 eV too wide in TiO₂, whose shell is empty, and in LiCoO₂, whose cobalt has no moment, it is 6.5 eV where HSE06 gives 4.2.", "At each structure's end our DFT code searched for a lower electronic state, with the net spin free. The atoms were held in that search, so it can miss a state that is lower only once they have moved. For the states that count it found none more than 0.03 eV lower.", "With r²SCAN, VASP also relaxed the states that are stable or nearly so in a larger supercell, of 144 atoms whose images lie 13.7 Å apart, and corrected them likewise. That changed their energies by −0.13 eV at 0, −0.11 eV at −1 and 0.00 eV at −2. DD-RSH-CAM wasn't run in that cell, and its energies at those charges are given the same changes. A still larger cell might move a level by up to as much again, either way. Any other charge takes the change of the nearest one that was repeated without a trapped carrier. Where its own hole is spread and not trapped, that state takes the change of the one without it.", "As the Fermi level rises through the gap, the defect's charge goes from +2 to +1, then −1, then −2. (+2/+1) lies 0.49 eV above the valence-band top and 6.04 eV below the conduction-band bottom. (+1/−1) lies 1.37 eV above the valence-band top and 5.15 eV below the conduction-band bottom. It takes more than one electron at once (negative U), and there the charge 0 lies 0.35 eV higher. (−1/−2) lies 1.63 eV above the valence-band top and 4.89 eV below the conduction-band bottom.", "Counting from the valence-band top, the study from r²SCAN's energies, in HSE06's gap of 5.3 eV, has (0/−1) unsettled at 0.10 eV; (−1/−2) at 0.82 eV. That puts (−1/−2) 4.48 eV below HSE06's conduction-band bottom. That study's energy at a charge of −1 isn't plain r²SCAN's, whose self-interaction tends to spread a carrier. The trapped hole's energy is taken from its orbital, as calculated in the same structure without that carrier.", "At a charge of −2, it has 6 O at 2.32 to 2.38 Å, where Zr had 6 O at 2.09 Å. At a charge of −1, with one unpaired electron and 86% of the atoms' spin on one O, it has 6 O at 2.31 to 2.46 Å, where Zr had 6 O at 2.09 Å. At a charge of +1, with one unpaired electron and 86% of the atoms' spin on two O, it has 6 O at 2.22 to 2.55 Å, where Zr had 6 O at 2.09 Å, and lies 0.5 Å off the site, and one O atom has moved 1.4 Å off its site, and two O have formed a bond of 1.29 Å. At a charge of +2, it has 6 O at 2.26 to 2.50 Å, where Zr had 6 O at 2.09 Å, and lies 0.5 Å off the site, and one O atom has moved 1.7 Å off its site, and two O have formed a bond of 1.35 Å.", "The defect's own relaxation in DD-RSH-CAM gained 4.09 eV at +2, 0.28 eV at +1, 0.07 eV at 0, 0.04 eV at −1 and 0.02 eV at −2. With self-interaction taken out, the study in r²SCAN traps a hole 0.82 eV from the valence-band top, at a charge of −1. Methods can differ by half an eV or more on such a carrier, even on one structure.", "The following capture's numbers are only for information, and aren't settled, since one of its two states isn't counted as stable. At a charge of +1 the defect can capture an electron from the conduction-band bottom, which frees 4.80 eV. The atoms then move, by 3.6 amu^½ Å in mass-weighted distance, and give 1.76 eV to phonons, so the emission peaks at 3.04 eV. Of that relaxation, 0.38 eV is the correction for the cell's size, mostly for the ions' polarisation beyond it. The motion and its forces are only those within the cell. By the forces that set off that motion, the phonons' mean energy is 97 meV, and so the Huang–Rhys factor is 18. That makes the band 0.97 eV wide at half its height in the cold, and 0.99 eV at 300 K. The two states' parabolas cross 1.3 eV up, which is the classical barrier to capture without light. Any error in DD-RSH-CAM's gap passes into these energies. This capture is at the level (+1/0), 1.72 eV above the valence-band top and 4.80 eV below the conduction-band bottom. That isn't among the levels above, since the state at a charge of 0 misses being stable by 0.35 eV where it comes nearest. In that state, it has 6 O at 2.25 to 2.46 Å, where Zr had 6 O at 2.09 Å, and lies 0.4 Å off the site, and one O atom has moved 1.2 Å off its site, and two O have formed a bond of 1.44 Å.", "The search didn't go past a charge of +2, at which two O are bonded to each other. Such a state can often take a further hole, so a higher charge may be stable.", "The search can miss holes that are trapped on separate anions, and the hybrid was given a further start for them only where its notes say so, on one choice of atoms. So a state with several holes may lie lower than any here, by some tenths of an eV or more, which would move or add levels on the valence band's side.", "At a charge of +2, some of the holes are in a bond between the host's own O atoms. In DD-RSH-CAM the lowest such bond that we found in the perfect crystal, calculated likewise, has its own level (+2/0) 0.93 eV above the valence-band top. To move two of the defect's holes into one far away would cost 0.36 eV at +2 (by that bond's energy in the first supercell). The perfect crystal wasn't tried with several such bonds, which may attract each other, so a level at which a second one forms may still be the host's.", "This Sr has no valence electron left to give once the defect's charge is −2, so at +2 the further holes are on the host's atoms."]}, "run_times": ["HSE06 single point, with a search for lower states, in our DFT code, 2 runs (72 atoms): 202 to 493 s each on 8 vCPUs (AMD EPYC, Intel Xeon).", "HSE06 relaxation, with a search for lower states, in our DFT code, 7 runs (72 atoms): 308 to 3,091 s each on 8 vCPUs (AMD EPYC, Intel Xeon).", "HSE06 band edges of the host in our DFT code (6 atoms): 9 s on 16 vCPUs (AMD EPYC).", "HSE06 relaxation of the host's own cell in our DFT code (6 atoms): 38 s on 8 vCPUs (Intel Xeon).", "HSE06 band edges of the host in our DFT code (6 atoms): 15 s on 8 vCPUs (AMD EPYC).", "DD-RSH-CAM single point, with a search for lower states, in our DFT code, 2 runs (72 atoms): 762 to 771 s each on 8 vCPUs (AMD EPYC, Intel Xeon).", "DD-RSH-CAM relaxation, with a search for lower states, in our DFT code, 7 runs (72 atoms): 475 to 12,169 s each on 8 vCPUs (AMD EPYC, Intel Xeon).", "DD-RSH-CAM band edges of the host in our DFT code (6 atoms): 15 s on 16 vCPUs (AMD EPYC).", "DD-RSH-CAM relaxation of the host's own cell in our DFT code (6 atoms): 37 s on 8 vCPUs (AMD EPYC).", "DD-RSH-CAM band edges of the host in our DFT code (6 atoms): 45 s on 8 vCPUs (Intel Xeon).", "HSE06 single point of a reference in our DFT code, 2 runs (1 to 2 atoms): 17 to 41 s each on 8 vCPUs (AMD EPYC).", "r²SCAN single point, with a search for lower states, in our DFT code, 4 runs (72 atoms): 43 to 154 s each on 8 vCPUs (AMD EPYC, Intel Xeon).", "r²SCAN single point of a reference in our DFT code, 2 runs (1 to 2 atoms): 3 to 8 s each on 8 vCPUs (AMD EPYC)."]}